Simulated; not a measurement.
{"formula": "SnSb2Te3", "space_group": "P-3m1", "property": "band gap", "method": {"name": "HSE06, without phonons or spin–orbit coupling, but for the values that name the coupling", "program": "dft", "known_error": "In our tests HSE06 closed several narrow gaps, of up to 0.3 eV, and an optical one of 0.75 eV. A zero can also be false where the real crystal has a lower symmetry."}, "notes": ["The calculation keeps the crystal's symmetry, so it could miss a gap that needs orbitals or charges to order, or atoms to pair."], "structure": {"cell": {"a": 4.248, "c": 24.48}, "sites": [["Sn", "2d", "1/3", "2/3", 0.2062], ["Sb", "2c", 0, 0, 0.3691], ["Sb", "2d", "1/3", "2/3", 0.9683], ["Te", "2c", 0, 0, 0.1368], ["Te", "2d", "1/3", "2/3", 0.4402], ["Te", "2d", "1/3", "2/3", 0.711]], "relaxed_in": "r²SCAN+rVV10", "starting_structure": "a calculated one, made by putting other elements into a structure from the Materials Project or the Crystallography Open Database and relaxing it with the learned potential PET-OMat"}, "values": {"band_gap_eV": 0.0, "band_gap_with_spin_orbit_eV": 0.0}, "ground_state": {"method": "r²SCAN+rVV10", "program": "dft", "energy_above_hull_meV_per_atom": 23, "band_gap_eV": 0.0, "band_gap_with_spin_orbit_eV": 0.0, "magnetic_order": "none"}, "notes_on_the_results": {"notes": ["When HSE06 is made self-consistent with spin–orbit coupling, there is still no gap."]}, "run_times": {"this_property": ["HSE06 single point with band energies (12 atoms, 98 k-points, bands at 8 k-points): 7.3 min on 16 vCPUs (Intel Xeon).", "r²SCAN+SOC single point with band energies (12 atoms, 144 k-points, with a search for the band edges over many further k-points): 36 s on 16 vCPUs (AMD EPYC).", "HSE06+SOC single point with band energies (12 atoms, 98 k-points, bands at 2 k-points): 13 min on 16 vCPUs (AMD EPYC).", "r²SCAN single point, 2 runs (12 atoms): 10 s (27 k-points) and 21 s (288 k-points) on 4 vCPUs (AMD EPYC).", "r²SCAN single point with band energies (12 atoms, 144 k-points, bands at 100 k-points): 16 s on 16 vCPUs (AMD EPYC).", "Together these used 5.7 vCPU-hours."]}}